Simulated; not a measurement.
{"formula": "CsK4I5", "space_group": "Immm", "property": "phonon spectrum", "method": {"name": "harmonic phonons by finite displacements in r²SCAN+rVV10", "program": "The DFT code for the forces and phonopy 4.13 for the interpolation, with our own scripts for the force constants and sums", "known_error": "In our tests of r²SCAN on insulators without moments, the highest optical frequency at Γ, without any longitudinal shift, was typically 1.3% from the measured one (91 crystals) and the entropy at 298 K 1.2% (62), with nine in ten within about 6 and 4%, but one soft polar mode was 30% too low."}, "notes": ["The force constants are from frozen waves at 5 distinct wavevectors, on a superlattice that is at least 10 Å across.", "The LO–TO splitting is from Born charges and ε∞ found by perturbation theory with r²SCAN.", "The optical frequencies at Γ are without the shift of the longitudinal modes.", "The sums over the modes are given whether or not the crystal survives to each temperature, and leave out anharmonicity and thermal expansion.", "An instability between the calculated wavevectors could be missed, as could a weak one to a uniform strain.", "The Debye temperature is that of a Debye spectrum with the same mean frequency, and can lie far from the usual one, which rests on the sound waves.", "The dispersion's lines are in the reciprocal axes of the conventional cell, and run from Γ up to the wave that doubles the primitive cell. A point with * is interpolated, which is least sure for the lowest branches, and can make a real mode imaginary. At ζ = 0 the longitudinal modes have their shift for that direction.", "Wavevectors q are in the reciprocal axes of the conventional cell.", "The values leave out spin–orbit coupling.", "The remaining notes are on the crystal's structure and ground state.", "The gap of a halide in r²SCAN+rVV10 is typically 25 to 35% too narrow, by our tests.", "With spin–orbit coupling a gap in r²SCAN+rVV10 is usually too narrow, so it needn't be nearer the real one than the gap without."], "structure": {"cell": {"a": 5.022, "b": 7.202, "c": 25.351}, "sites": [["Cs", "2a", 0, 0, 0], ["K", "4i", 0, 0, 0.2054], ["K", "4i", 0, 0, 0.3986], ["I", "2d", 0.5, 0, 0.5], ["I", "4j", 0.5, 0, 0.1106], ["I", "4j", 0.5, 0, 0.302]], "relaxed_in": "r²SCAN+rVV10", "starting_structure": "a calculated one from the Alexandria database"}, "values": {"has_imaginary_modes": false, "highest_frequency_cm-1": 140, "optical_frequencies_at_gamma_cm-1": [24, 26, 27, 39, 41, 42, 47, 48, 48, 53, 55, 61, 68, 83, 87, 90, 92, 96, 96, 99, 105, 109, 111, 113, 114, 125, 127], "highest_longitudinal_frequency_at_gamma_cm-1": 140, "frequencies_at_zone_boundary_cm-1": {"q = (0, 0, 1)": [12, 13, 21, 24, 27, 28, 32, 33, 34, 39, 47, 48, 57, 61, 67, 68, 82, 87, 90, 92, 95, 96, 98, 109, 111, 113, 113, 116, 129, 140], "q = (1/2, 0, 1/2)": [20, 26, 28, 30, 33, 33, 34, 41, 44, 46, 51, 56, 59, 59, 65, 73, 78, 90, 91, 91, 91, 97, 101, 108, 109, 112, 113, 115, 123, 124], "q = (0, 1/2, 1/2)": [21, 22, 23, 27, 42, 42, 46, 47, 51, 53, 54, 55, 56, 67, 67, 75, 80, 83, 87, 91, 96, 98, 99, 102, 112, 112, 113, 118, 127, 129], "q = (1/2, 1/2, 0)": [33, 35, 42, 43, 46, 46, 50, 50, 50, 51, 56, 57, 59, 66, 73, 73, 79, 84, 87, 87, 89, 94, 97, 101, 110, 113, 113, 116, 127, 128]}, "dispersion_cm-1": {"(ζ, 0, 0)": {"ζ = 0": [0, 0, 0, 24, 26, 27, 39, 41, 41, 47, 47, 48, 53, 55, 61, 69, 83, 87, 90, 92, 96, 96, 101, 105, 109, 113, 114, 125, 127, 138], "ζ = 1/2*": [20, 28, 28, 30, 30, 33, 33, 44, 44, 47, 48, 55, 58, 62, 65, 73, 77, 90, 91, 91, 91, 97, 101, 108, 109, 113, 113, 115, 123, 124], "ζ = 1": [12, 13, 21, 24, 27, 28, 32, 33, 34, 39, 47, 48, 57, 61, 67, 68, 82, 87, 90, 92, 95, 96, 98, 109, 111, 113, 113, 116, 129, 140]}, "(0, ζ, 0)": {"ζ = 0": [0, 0, 0, 24, 26, 27, 39, 41, 42, 47, 47, 48, 53, 55, 61, 68, 83, 90, 91, 96, 96, 99, 105, 106, 111, 113, 114, 125, 125, 127], "ζ = 1/2*": [18, 18, 28, 35, 36, 41, 47, 47, 50, 53, 53, 55, 59, 65, 67, 75, 80, 83, 88, 90, 96, 98, 99, 103, 112, 112, 112, 119, 127, 129], "ζ = 1": [12, 13, 21, 24, 27, 28, 32, 33, 34, 39, 47, 48, 57, 61, 67, 68, 82, 87, 90, 92, 95, 96, 98, 109, 111, 113, 113, 116, 129, 140]}, "(0, 0, ζ)": {"ζ = 0": [0, 0, 0, 24, 26, 27, 39, 41, 41, 47, 47, 48, 53, 55, 61, 68, 85, 87, 90, 92, 96, 96, 99, 109, 111, 113, 114, 118, 127, 140], "ζ = 1/2*": [6, 14, 17, 19, 24, 30, 31, 40, 40, 44, 47, 47, 56, 56, 66, 67, 84, 87, 90, 92, 96, 96, 99, 109, 111, 113, 113, 117, 128, 140], "ζ = 1": [12, 13, 21, 24, 27, 28, 32, 33, 34, 39, 47, 48, 57, 61, 67, 68, 82, 87, 90, 92, 95, 96, 98, 109, 111, 113, 113, 116, 129, 140]}}, "density_of_states": {"bin_width_cm-1": 10, "percent_of_modes": [0, 1, 7, 10, 14, 11, 6, 6, 6, 12, 9, 10, 6, 1]}, "mean_frequency_cm-1": 73, "mean_frequency_by_element_cm-1": {"Cs": 61, "K": 98, "I": 54}, "debye_temperature_of_the_mean_frequency_K": 139, "widest_gap_cm-1": 0, "zero_point_energy_meV_per_atom": 13.5, "vibrational_free_energy_meV_per_atom": {"50 K": 11, "100 K": -1, "200 K": -39, "298 K": -90, "600 K": -290, "1000 K": -615}, "vibrational_entropy_J_per_K_mol_atoms": {"50 K": 14.1, "100 K": 28.1, "200 K": 44.5, "298 K": 54.2, "600 K": 71.6, "1000 K": 84.3}, "isochoric_heat_capacity_J_per_K_mol_atoms": {"50 K": 17.3, "100 K": 22.5, "200 K": 24.3, "298 K": 24.6, "600 K": 24.9, "1000 K": 24.9}, "isochoric_specific_heat_at_298_K_J_per_g_K": 0.267, "mean_on_site_force_constant_N_per_m": {"Cs": 35, "K": 24, "I": 26}, "rms_displacement_along_one_axis_at_298_K_Å": {"Cs": 0.186, "K": 0.191, "I": 0.188}, "rms_displacement_along_one_axis_at_0_K_Å": {"Cs": 0.052, "K": 0.071, "I": 0.054}, "rms_displacement_by_axis_at_298_K_Å": {"Cs": {"a": 0.203, "b": 0.164, "c": 0.188}, "K": {"a": 0.185, "b": 0.202, "c": 0.186}, "I": {"a": 0.188, "b": 0.191, "c": 0.185}}}, "ground_state": {"method": "r²SCAN+rVV10", "program": "dft", "energy_above_hull_meV_per_atom": 21, "magnetic_order": "none"}, "notes_on_the_results": {"notes": ["The zone's boundary is listed only where a wave doubles the cell. The softest mode there has 61% of its kinetic energy on I, 29% on Cs and 11% on K, and moves the atoms mostly along b.", "The spectrum has no gap wider than 6 cm⁻¹."]}, "run_times": {"this_property": ["r²SCAN+rVV10 single point, 49 runs: from 6 s (10 atoms, 64 k-points) to 19 s (20 atoms, 32 k-points) on 16 vCPUs (AMD EPYC), summing to 10 min.", "r²SCAN DFPT permittivity and Born charges with their ground state (10 atoms, 25 k-points, further k-points of its own for the field's response): 14 s on 16 vCPUs (AMD EPYC).", "phonopy, phonon spectrum and thermal properties from given force constants (10 atoms): 3 s on 4 vCPUs (AMD EPYC).", "phonopy, phonon density of states from given force constants (10 atoms): 2 s on 4 vCPUs (AMD EPYC).", "phonopy, phonon dispersion from given force constants (10 atoms): 2 s on 4 vCPUs (AMD EPYC).", "Together these used 2.7 vCPU-hours."]}}